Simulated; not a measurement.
{"formula": "PdGeRuO6", "space_group": "P4_2nm", "property": "refractive index and optical absorption", "method": {"name": "r²SCAN by independent particles, moved to HSE06's gap, without excitons, local fields, phonons or spin–orbit coupling", "program": "dft", "known_error": "We have no test on magnets, and in our tests on 54 other crystals with direct gaps over 1.2 eV, it missed the refractive index measured below the gap by 3% on average."}, "notes": ["The onsets share the error of HSE06's gap. In our one test on a magnet of a 4d or 5d metal HSE06's gap was about 2 eV wider than the measured one, and in 44 magnetic insulators of 3d metals it missed by 0.7 eV on average.", "The remaining notes are on the crystal's structure and ground state.", "r²SCAN can choose the wrong magnetic order, or give one to a crystal that really has none."], "caution": "Some of these results are doubtful; see the notes after them.", "values": {"refractive_index_at_long_wavelengths": 2.98, "electronic_permittivity": 8.88, "refractive_index_at_589_nm": 3.92, "refractive_index_at_589_nm_by_polarisation": {"across c": 3.74, "along c": 4.25}, "birefringence_at_long_wavelengths": 0.294, "birefringence_at_589_nm": 0.632, "abbe_number": null, "onset_of_direct_absorption_at_1_per_μm_eV": 1.97, "onset_above_band_gap_eV": 0.13, "onset_of_direct_absorption_at_10_per_μm_eV": 2.1, "direct_absorption_at_589_nm_per_μm": 10, "efficiency_of_an_ideal_solar_cell_0.5_μm_thick_by_direct_absorption_percent": 23.3}, "structure": {"cell": {"a": 4.494, "c": 9.102}, "sites": [["Pd", "2a", 0, 0, 0], ["Ge", "2a", 0, 0, 0.3329], ["Ru", "2a", 0, 0, 0.6648], ["O", "4c", 0.1872, 0.1872, 0.4945], ["O", "4c", 0.1924, 0.1924, 0.1743], ["O", "4c", 0.1997, 0.1997, 0.8313]], "relaxed_in": "r²SCAN", "starting_structure": "a calculated one from the Alexandria database"}, "ground_state": {"method": "r²SCAN", "program": "dft", "energy_above_hull_meV_per_atom": 26, "magnetic_order": "antiferromagnetic"}, "notes_on_the_results": {"notes": ["Every transition is moved up by 1.30 eV, which makes the least direct gap 1.83 eV, as in HSE06. That is also its band gap.", "The transition across r²SCAN's least direct gap is weak: its Kane energy 2|p|²/m is 0.03 eV, as a mean over polarisations (0.04 across c and 0.00 along c). The first transition at that point whose mean Kane energy is 1 eV or more lies 2.99 eV higher.", "Some polarisation reaches 1 per μm at 1.85 eV, and at 2.00 eV all of them do, a spread of 0.15 eV. By axis, it is first reached at 1.91 eV across c and 1.98 eV along c.", "Up to 9 eV, the mean ε₂, smoothed by 0.1 eV, has peaks of 7.3 at 2.6 eV, 10 at 3.3 eV, 7.3 at 6.1 eV and 6.1 at 7.4 eV.", "Light of 589 nm lies above the direct gap, so the index there is the real part of a complex one, which we haven't tested and which can change fast with the wavelength. The mean index rises by 0.0242 from 656 to 486 nm, for an Abbe number of 120.1, which doesn't count, since the crystal absorbs at or near those wavelengths.", "Sunlight (AM1.5G) offers 18.7 mA/cm² above the band gap of 1.83 eV, of which a film 500 nm thick on a mirror, with no reflection at its front, absorbs 16.5. With only the radiative loss of a perfect absorber with that gap, a film's efficiency would be 23.3%. That is as uncertain as the absorption near the edge.", "The shift exceeds the gap that it corrects, so the strength of the absorption near the edge is uncertain. Where that absorption is strong, the index is uncertain too, even at long wavelengths. In a magnet one shift for all transitions is crude, and those within an ion's own shell, which colour many such crystals, are missing.", "The order of its spins splits polarisations that the given structure makes alike, so the spread of the onsets is unsure, and the birefringence may owe something to that order.", "HSE06 can hold up moments and open a false gap in a compound of a 4d or 5d metal that is really a metal, as many ruthenates and molybdates are.", "The remaining notes are on the crystal's structure and ground state.", "Without a U, the gap in r²SCAN of a compound with moments on an open d shell can be several times too narrow.", "The ground state leaves out spin–orbit coupling, which is strong on Ru, and can change or remove the moments, and with them the order and any gap."]}, "run_times": {"this_property": ["HSE06 single point with band energies (36 atoms, 45 k-points, bands at 10 k-points, spin-polarised): 98 s on 32 vCPUs (AMD EPYC).", "r²SCAN single point with independent-particle optics (36 atoms, 108 k-points, 297 bands, k·p interpolation between the k-points, spin-polarised): 6.4 min on 16 vCPUs (Intel Xeon).", "r²SCAN single point with independent-particle optics (36 atoms, 108 k-points, 1 k-point for the optics, 84 empty bands, spin-polarised): 89 s on 16 vCPUs (Intel Xeon).", "Together these used 3.0 vCPU-hours."]}}